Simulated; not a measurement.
{"formula": "CsHg2AlSe4", "space_group": "I222", "property": "electric field gradients and quadrupole couplings", "method": {"name": "r²SCAN+rVV10", "program": "dft", "known_error": "These runs use's own PAW data, which differ from the ground state's."}, "notes": ["The gradients are for atoms at rest. Vzz is the tensor's principal value of largest size. A coupling is the size of eQVzz/h, for the isotope's tabulated quadrupole moment Q (Stone, IAEA, INDC(NDS)-0833, 2021).", "Spin–orbit coupling is left out, which can move the gradients at and beside Hg. In our tests it moved some heavy elements' by next to nothing, and Bi's in Bi₂Se₃ by over half.", "We haven't compared a gradient at Hg with measurement, so the known error doesn't cover it.", "The remaining notes are on the crystal's structure and ground state.", "The gap in r²SCAN+rVV10 is typically 20 to 30% too narrow, by our tests."], "caution": "Some of these results are doubtful; see the notes after them.", "structure": {"cell": {"a": 6.664, "b": 8.314, "c": 9.054}, "sites": [["Cs", "2a", 0, 0, 0], ["Hg", "4j", 0, 0.5, 0.1734], ["Al", "2c", 0, 0, 0.5], ["Se", "8k", 0.1998, 0.1752, 0.3483]], "relaxed_in": "r²SCAN+rVV10", "starting_structure": "a calculated one from the Alexandria database"}, "values": {"sites": {"Cs": {"Vzz_1e21_V_per_m2": 5.15, "asymmetry": 0.07, "isotope": "133Cs", "quadrupole_coupling_size_MHz": 0.427, "highest_NQR_line_MHz": 0.091}, "Hg": {"Vzz_1e21_V_per_m2": -63.8, "asymmetry": 0.03, "Vzz_axis": "towards a neighbouring Se", "isotope": "201Hg", "quadrupole_coupling_size_MHz": 597, "highest_NQR_line_MHz": 298}, "Al": {"Vzz_1e21_V_per_m2": 0.24, "asymmetry": 0.8, "isotope": "27Al", "quadrupole_coupling_size_MHz": 0.858, "highest_NQR_line_MHz": 0.235}, "Se": {"Vzz_1e21_V_per_m2": 31.1, "asymmetry": 0.85}}}, "ground_state": {"method": "r²SCAN+rVV10", "program": "dft", "energy_above_hull_meV_per_atom": 28, "magnetic_order": "none"}, "notes_on_the_results": {"notes": ["Among the atoms of Hg, Vzz lies along 2 different directions.", "Where the asymmetry is near 1, Vzz's sign and axis say little."]}, "run_times": {"this_property": ["r²SCAN+rVV10 single point with electric field gradients (8 atoms, 144 k-points): 31 s on 4 vCPUs (Intel Xeon)."]}}